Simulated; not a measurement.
{"formula": "ZrMn4Ni15", "space_group": "P4/mmm", "property": "relaxed structure and formation energy", "method": {"name": "r²SCAN", "program": "dft", "known_error": "On magnetic metals in our tests, it missed measured formation enthalpies by 0.08 eV per atom and volumes by 2% on average. Its competing phases and elements may have used any of our builds. Put on one zero, their energies agreed within 0.13 meV per atom in nine of ten, but about one magnetic run in fifty ended in another state."}, "notes": ["A learned potential took the relaxation's first steps, and DFT finished it. No distortion of lower symmetry was looked for, except any that an order of spins or orbitals brings, so the crystal may be unstable against one.", "The hull is built from a list of measured and predicted phases of these elements, in the same method. Most of those were relaxed by a learned potential and then loosely by DFT, which in a few left the potential's cell as it was.", "In our tests the cohesive energies of 22 transition metals missed by 0.4 eV per atom on average, and a compound carries its elements' errors in proportion.", "The states at the Fermi level are averaged over about 0.1 eV.", "A label such as Mn1 counts that element's sites, in the structure's order.", "Our list of phases has no other structure of this formula, so none was compared.", "r²SCAN can give a metal moments that are too large, or that the real one lacks, and can choose the wrong order."], "caution": "Some of these results are doubtful; see the notes after them.", "structure": {"cell": {"a": 3.597, "c": 17.82}, "sites": [["Zr", "1a", 0, 0, 0], ["Mn", "2g", 0, 0, 0.207], ["Mn", "2g", 0, 0, 0.4021], ["Ni", "1c", 0.5, 0.5, 0], ["Ni", "2e", 0, 0.5, 0.5], ["Ni", "2h", 0.5, 0.5, 0.2052], ["Ni", "2h", 0.5, 0.5, 0.4019], ["Ni", "4i", 0, 0.5, 0.1079], ["Ni", "4i", 0, 0.5, 0.3041]], "relaxed_in": "r²SCAN", "before_relaxation": {"source": "a calculated one from the Alexandria database", "space_group": "P4/mmm", "cell": {"a": 3.619, "c": 17.938}, "sites": [["Zr", "1a", 0, 0, 0], ["Mn", "2g", 0, 0, 0.207], ["Mn", "2g", 0, 0, 0.402], ["Ni", "1c", 0.5, 0.5, 0], ["Ni", "2e", 0, 0.5, 0.5], ["Ni", "2h", 0.5, 0.5, 0.2056], ["Ni", "2h", 0.5, 0.5, 0.4022], ["Ni", "4i", 0, 0.5, 0.1084], ["Ni", "4i", 0, 0.5, 0.3044]]}}, "values": {"formation_energy_eV_per_atom": -0.228, "energy_above_hull_meV_per_atom": 22, "cohesive_energy_eV_per_atom": 4.65, "band_gap_eV": 0.0, "states_at_fermi_level_per_eV_per_atom": 0.4, "unenhanced_sommerfeld_coefficient_mJ_per_K2_per_mol_of_atoms": 0.95, "density_g_per_cm3": 8.58, "volume_Å3_per_atom": 11.53, "magnetic_order": "ferromagnetic", "kind_of_order_is_decided_in_this_method": false, "net_moment_μB_per_formula_unit": 22.16, "dimensions_of_bonding": 3, "is_polar": false, "nearest_neighbours_Å": {"Mn–Ni": 2.5, "Ni–Ni": 2.5, "Zr–Ni": 2.54}, "neighbours": {"Zr": "12 Ni (4 at 2.54 and 8 at 2.63 Å) [cuboctahedron]", "Mn1 and Mn2": "12 Ni at 2.50 to 2.54 Å [cuboctahedron]", "Ni1": "4 Zr at 2.54 Å and 8 Ni at 2.63 Å [cuboctahedron]", "Ni2 and Ni6": "4 Mn at 2.50 to 2.51 Å and 8 Ni at 2.51 to 2.54 Å [cuboctahedron]", "Ni3 and Ni4": "8 Ni at 2.50 to 2.52 Å and 4 Mn at 2.54 Å [cuboctahedron]", "Ni5": "8 Ni (2 at 2.50, 4 at 2.54 and 2 at 2.63 Å), 2 Mn at 2.52 Å and 2 Zr at 2.63 Å [cuboctahedron]"}, "shortest_distances_of_other_pairs_Å": {"Mn–Mn": 3.48, "Zr–Zr": 3.6, "Zr–Mn": 3.69}, "lowest_mixture_of_other_formulas": [{"formula": "MnNi3", "space_group": "Pm-3m", "share_of_atoms": 0.8, "formation_energy_eV_per_atom": -0.203, "structure_is_from": "the Materials Project"}, {"formula": "ZrNi3", "space_group": "P6_3/mmc", "share_of_atoms": 0.2, "formation_energy_eV_per_atom": -0.441, "structure_is_from": "the Materials Project"}], "energy_above_that_mixture_meV_per_atom": 22}, "notes_on_the_results": {"notes": ["The formation energy is relative to ω-Zr (lower in r²SCAN than its usual form), antiferromagnetic δ-Mn (lower in r²SCAN than its usual form) and ferromagnetic fcc Ni.", "The relaxed crystal is itself among the listed phases, one from Alexandria.", "The magnetic order is undecided, since the lowest states are too close to rank with confidence."]}, "run_times": {"relaxation_and_ground_state": ["The learned potential PET-OMat, first guess at the structure, which DFT may not use (20 atoms): 11 s on 4 vCPUs (AMD EPYC).", "r²SCAN single point, 22 runs (spin-polarised): from 16 s (20 atoms, 50 k-points) to 7.2 min (40 atoms, 128 k-points, light settings) on 4 vCPUs, summing to 59 min.", "r²SCAN single point, 7 runs (spin-polarised, light settings): from 62 s (40 atoms, 128 k-points) to 4.4 min (80 atoms, 64 k-points) on 16 vCPUs (AMD EPYC), summing to 12 min.", "r²SCAN single point (40 atoms, 484 k-points, spin-polarised): 8 s on one H100 GPU.", "r²SCAN relaxation (20 atoms, 256 k-points, spin-polarised, 6 steps): 93 s on 4 vCPUs (Intel Xeon 6975P-C).", "r²SCAN single point with band energies (20 atoms, 968 k-points, bands at 124 k-points, spin-polarised): 2.9 min on 4 vCPUs (Intel Xeon 6975P-C).", "Together these used 7.4 vCPU-hours and 8 s of an H100."]}}